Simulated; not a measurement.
{"formula": "Ag2In2Te3Se", "space_group": "C2", "property": "Seebeck coefficient against doping and temperature", "of": {"carriers": "electrons"}, "method": {"name": "Boltzmann equation at a constant relaxation time, on r²SCAN's bands with spin–orbit coupling and without rVV10", "program": "The DFT code and BoltzTraP2 26.3.1", "known_error": "In our tests on 18 doped crystals with gaps under 1 eV in r²SCAN, it missed 76 measured coefficients by 24 μV/K in the median, and nine in ten by under 100."}, "notes": ["BoltzTraP2 interpolated the bands from 279 k-points that symmetry leaves distinct, and misses further points near the edges by about 2 meV.", "The undoped values hang on the gap, and the coefficient above all on the assumption that electrons and holes have the same relaxation time. At 300 K they hold only for a perfect crystal, since a real one's defects can outnumber so few carriers.", "Each mass is that of one parabolic band with as many electrons and the same conductivity or Seebeck coefficient. Those are of the electrons alone, and count the undoped crystal's own among them.", "The values without an axis are for grains of all orientations side by side. In so low a symmetry the axes are the conductivity's principal ones, which are found anew at each doping and temperature.", "While one sign of carrier conducts, the coefficient depends on how the relaxation time changes with energy, and not on its length. The second set of values has scattering in proportion to the density of states, which in doped crystals missed measurements by more, nearly always falling short, and sometimes had the wrong sign.", "Doping only moves the Fermi level in the static crystal's bands, which is crude at 10²¹ per cm³. Phonon drag and polarons are left out, and whether the crystal can be so doped or so heated isn't calculated.", "The remaining notes are on the crystal's structure and ground state.", "r²SCAN+rVV10 puts Cu's and Ag's filled d levels too high, so such a compound's gap is typically 0.6 to 1.1 eV too narrow, and can close.", "With spin–orbit coupling a gap in r²SCAN+rVV10 is usually too narrow, so it needn't be nearer the real one than the gap without."], "caution": "Some of these results are doubtful; see the notes after them.", "values": {"net_doping_per_cm3": [1e+18, 1e+19, 1e+20, 1e+21], "seebeck_coefficient_microvolt_per_K": {"300 K": [-156, -52, null, null], "600 K": [-243, -103, null, null], "900 K": [-203, -147, null, null]}, "seebeck_coefficient_with_scattering_by_density_of_states_microvolt_per_K": {"300 K": [-100, -12, null, null], "600 K": [-174, -36, null, null], "900 K": [-180, -66, null, null]}, "seebeck_coefficient_by_axis_microvolt_per_K": {"best conducting": {"300 K": [-156, -52, null, null], "600 K": [-242, -102, null, null], "900 K": [-198, -147, null, null]}, "second": {"300 K": [-156, -52, null, null], "600 K": [-243, -103, null, null], "900 K": [-208, -147, null, null]}, "third": {"300 K": [-156, -53, null, null], "600 K": [-244, -104, null, null], "900 K": [-204, -149, null, null]}}, "conductivity_over_relaxation_time_1e18_per_ohm_m_s": {"300 K": [0.36, 2.5, null, null], "600 K": [0.31, 2.3, null, null], "900 K": [0.5, 2.1, null, null]}, "conductivity_over_relaxation_time_by_axis_1e18_per_ohm_m_s": {"best conducting": {"300 K": [0.4, 2.7, null, null], "600 K": [0.34, 2.5, null, null], "900 K": [0.55, 2.3, null, null]}, "second": {"300 K": [0.35, 2.4, null, null], "600 K": [0.3, 2.2, null, null], "900 K": [0.48, 2.0, null, null]}, "third": {"300 K": [0.34, 2.4, null, null], "600 K": [0.3, 2.2, null, null], "900 K": [0.47, 2.0, null, null]}}, "undoped_seebeck_coefficient_microvolt_per_K": {"300 K": -505, "600 K": -257, "900 K": -173}, "undoped_seebeck_coefficient_with_scattering_by_density_of_states_microvolt_per_K": {"300 K": -650, "600 K": -317, "900 K": -206}, "undoped_seebeck_coefficient_by_axis_microvolt_per_K": {"best conducting": {"300 K": -443, "600 K": -242, "900 K": -164}, "second": {"300 K": -551, "600 K": -271, "900 K": -183}, "third": {"300 K": -536, "600 K": -259, "900 K": -174}}, "undoped_conductivity_over_relaxation_time_1e18_per_ohm_m_s": {"300 K": 0.00048, "600 K": 0.061, "900 K": 0.38}, "undoped_conductivity_over_relaxation_time_by_axis_1e18_per_ohm_m_s": {"best conducting": {"300 K": 0.00054, "600 K": 0.068, "900 K": 0.42}, "second": {"300 K": 0.00044, "600 K": 0.058, "900 K": 0.36}, "third": {"300 K": 0.00044, "600 K": 0.057, "900 K": 0.36}}, "undoped_carriers_of_each_sign_per_cm3": {"300 K": 1100000000000000.0, "600 K": 1.7e+17, "900 K": 1.3e+18}, "fermi_level_above_the_conduction_band_bottom_eV": {"300 K": [0.04, 0.2, null, null], "600 K": [-0.01, 0.18, null, null], "900 K": [-0.03, 0.15, null, null]}, "conductivity_mass_in_electron_masses": {"300 K": [0.078, 0.11, null, null], "600 K": [0.092, 0.12, null, null], "900 K": [0.11, 0.13, null, null]}, "seebeck_mass_in_electron_masses": {"300 K": [0.065, 0.082, null, null], "600 K": [0.072, 0.086, null, null], "900 K": [0.083, 0.094, null, null]}, "highest_power_factor_over_relaxation_time_1e10_W_per_m_K2_s": {"300 K": 0.9, "600 K": 2.5, "900 K": 5.3}, "doping_at_that_power_factor_per_cm3": {"300 K": 1e+18, "600 K": 6e+18, "900 K": 9e+19}, "seebeck_coefficient_at_that_power_factor_microvolt_per_K": {"300 K": -132, "600 K": -127, "900 K": -73}, "with_a_coefficient_of_at_least_100_microvolt_per_K": {"highest_power_factor_over_relaxation_time_1e10_W_per_m_K2_s": {"900 K": 4.8}, "doping_at_that_power_factor_per_cm3": {"900 K": 3e+19}, "seebeck_coefficient_at_that_power_factor_microvolt_per_K": {"900 K": -101}}, "gap_of_these_bands_eV": 0.38}, "structure": {"cell": {"a": 13.973, "b": 6.412, "c": 6.362, "beta": 116.46}, "sites": [["Ag", "4c", 0.1181, 0, 0.8545], ["In", "4c", 0.1224, 0.4795, 0.381], ["Te", "2a", 0, 0.7389, 0], ["Te", "4c", 0.2502, 0.7359, 0.7578], ["Se", "2b", 0, 0.2462, 0.5]], "relaxed_in": "r²SCAN+rVV10", "starting_structure": "a calculated one from the Open Quantum Materials Database"}, "ground_state": {"method": "r²SCAN+rVV10", "program": "dft", "energy_above_hull_meV_per_atom": 6, "magnetic_order": "none"}, "notes_on_the_results": {"notes": ["The undoped crystal's own electrons and holes change the coefficient by 10 μV/K or more up to 10¹⁸ per cm³ at 900 K, and the second set's often at heavier doping and lower temperature too. Those values hang on the gap, and on giving electrons and holes the same relaxation time. r²SCAN usually makes a gap too narrow. HSE06 gives these bands a gap of 0.79 eV.", "The bands have a gap of 0.38 eV, against a gap of 0.53 eV without spin–orbit coupling.", "Within 0.3 eV of their bottom, the conduction bands have minima at Γ (one valley).", "A null Seebeck coefficient at one doping is where the Fermi level would lie over 0.5 eV beyond the gap, which wasn't calculated.", "The highest power factor is sought among the dopings of 10¹⁷ to 10²¹ per cm³ that give the coefficient the carriers' own sign, and leave the Fermi level within 0.5 eV of the gap. At 900 K it is still rising at one of those limits. At 900 K its coefficient is under 100 μV/K in size, so the carriers' own conduction of heat would leave a poor thermoelectric."]}, "run_times": {"this_property": ["r²SCAN single point, 2 runs (8 atoms): 12 s (36 k-points) and 19 s (147 k-points) on 4 vCPUs (AMD EPYC).", "r²SCAN single point with band energies (8 atoms, 96 k-points, bands at 141 k-points): 12 s on 16 vCPUs (AMD EPYC).", "r²SCAN single point with band energies (8 atoms, 96 k-points, bands at 5 k-points): 18 s on 4 vCPUs (AMD EPYC).", "r²SCAN+SOC single point with band energies, 4 runs (8 atoms, 75 k-points): from 34 s (bands at 41 k-points) to 65 s (bands at 99 k-points) on 16 vCPUs (AMD EPYC), summing to 3.2 min.", "BoltzTraP2, band interpolation and Boltzmann transport (8 atoms, 10 bands, 279 irreducible k-points): 12 s on 4 vCPUs (AMD EPYC).", "BoltzTraP2, band interpolation and search for valleys (8 atoms, 10 bands, 279 irreducible k-points): 11 s on 4 vCPUs (AMD EPYC).", "Together these used 59 vCPU-minutes."]}}